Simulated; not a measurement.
{"formula": "C12H36GaI3O6S6", "space_group": "R-3", "property": "relaxed structure and formation energy", "method": {"name": "r²SCAN+rVV10", "program": "dft", "known_error": "On molecular and organic crystals with hydrogen in our tests, none with a Hubbard U, it put 14 formation energies 0.1 eV per atom below their measured enthalpies, and made volumes 5% too small, on average. Its competing phases and elements may have used any of our builds. Put on one zero, their energies agreed within 0.13 meV per atom in nine of ten, but about one magnetic run in fifty ended in another state."}, "notes": ["The values with spin–orbit coupling rest on a further run, with no atom moved. All the others leave it out.", "The hull is built from a list of measured and predicted phases of these elements, in the same method. Most of those were relaxed by a learned potential and then loosely by DFT, which in a few left the potential's cell as it was.", "The formation energy leaves out zero-point energy, which matters with so much hydrogen.", "The cohesive energy is relative to free atoms, and not to free molecules.", "An organic compound can lie far above the hull and still keep, since its bonds change only over high barriers.", "The groups are judged by their atoms' distances, and leave out bonds to metals.", "A label such as H1 counts that element's sites, in the structure's order.", "In a crystal of molecules, the gap in r²SCAN+rVV10 was typically 35 to 45% narrower than by G₀W₀ in our tests.", "With spin–orbit coupling a gap in r²SCAN+rVV10 is usually too narrow, so it needn't be nearer the real one than the gap without."], "caution": "Some of these results are doubtful; see the notes after them.", "structure": {"cell": {"a": 11.132, "c": 20.486}, "sites": [["Ga", "3a", 0, 0, 0], ["H", "18f", -0.0003, 0.2197, 0.1844], ["H", "18f", 0.0379, 0.7434, 0.6914], ["H", "18f", 0.049, 0.427, 0.4732], ["H", "18f", 0.0327, 0.2103, 0.3755], ["H", "18f", 0.0575, 0.6382, 0.971], ["H", "18f", 0.0154, 0.75, 0.5016], ["C", "18f", 0.0015, 0.2836, 0.3582], ["C", "18f", 0.0066, 0.2966, 0.1493], ["O", "18f", 0.0434, 0.8787, 0.9465], ["S", "18f", 0.066, 0.4715, 0.7422], ["I", "3b", 0, 0, 0.5], ["I", "6c", 0, 0, 0.2516]], "relaxed_in": "r²SCAN+rVV10", "before_relaxation": {"source": "a calculated one from the Materials Cloud three-dimensional crystals database, as copied in the data set Massive Atomic Diversity", "space_group": "R-3", "cell": {"a": 10.727, "c": 24.24}, "sites": [["Ga", "3a", 0, 0, 0], ["H", "18f", 0.0045, 0.1897, 0.1617], ["H", "18f", 0.0236, 0.7767, 0.6719], ["H", "18f", 0.0304, 0.4259, 0.4624], ["H", "18f", 0.0311, 0.1864, 0.3935], ["H", "18f", 0.0392, 0.6098, 0.9595], ["H", "18f", 0.041, 0.7576, 0.5125], ["C", "18f", 0.0059, 0.2606, 0.3709], ["C", "18f", 0.0126, 0.2783, 0.1358], ["O", "18f", 0.0399, 0.8699, 0.9551], ["S", "18f", 0.063, 0.4806, 0.7375], ["I", "3b", 0, 0, 0.5], ["I", "6c", 0, 0, 0.2477]]}}, "values": {"formation_energy_eV_per_atom": -0.343, "energy_above_hull_meV_per_atom": 117, "cohesive_energy_eV_per_atom": 3.77, "band_gap_eV": 3.59, "gap_is_direct": false, "least_direct_gap_eV": 3.62, "density_g_per_cm3": 2.08, "volume_Å3_per_atom": 11.45, "magnetic_order": "none", "formation_energy_with_spin_orbit_eV_per_atom": -0.341, "band_gap_with_spin_orbit_eV": 3.35, "least_direct_gap_with_spin_orbit_eV": 3.39, "covalent_groups_of_non_metals_per_formula_unit": {"C2H6OS": 6}, "dimensions_of_bonding": 0, "is_polar": false, "nearest_neighbours_Å": {"H–C": 1.09, "O–S": 1.55, "Ga–O": 1.98, "H–I": 2.81}, "neighbours": {"Ga": "6 O at 1.98 Å [GaO₆ octahedron]", "H1, H2, H3, H4, H5 and H6": "1 C at 1.09 Å", "C1 and C2": "3 H at 1.09 Å and 1 S at 1.78 Å", "O": "1 S at 1.55 Å and 1 Ga at 1.98 Å (S–O–Ga 121°)", "S": "1 O at 1.55 Å and 2 C at 1.78 Å", "I1": "6 H at 2.87 Å", "I2": "3 H at 2.81 Å"}, "lowest_mixture_of_other_formulas": [{"formula": "CH4", "space_group": "I-43m", "share_of_atoms": 0.43, "formation_energy_eV_per_atom": -0.258, "structure_is_from": "the Materials Project"}, {"formula": "(H3O)I·2H2O", "space_group": "Cc", "share_of_atoms": 0.344, "formation_energy_eV_per_atom": -0.923, "structure_is_by_analogy": true}, {"formula": "C", "share_of_atoms": 0.102}, {"formula": "S", "share_of_atoms": 0.07}, {"formula": "Ga2S3", "space_group": "Cc", "share_of_atoms": 0.039, "formation_energy_eV_per_atom": -0.816, "structure_is_from": "the Materials Project"}, {"formula": "I2", "share_of_atoms": 0.016}], "energy_above_that_mixture_meV_per_atom": 117}, "notes_on_the_results": {"notes": ["DFT reaches this structure both by itself and after a learned potential has taken the relaxation's first steps. No distortion of lower symmetry was looked for, except any that an order of spins or orbitals brings, so the crystal may be unstable against one.", "The crystal's relaxation moved far from the starting structure.", "The strongest bonds, judged by their lengths, form separate GaH₃₆C₁₂O₆S₆ groups and single I atoms, and the shortest contact between those is H–H at 2.40 Å. That joins two of one kind of part, and not parts of different kinds. Between atoms other than H it is C–C at 3.42 Å.", "The formation energy is relative to α-Ga, H₂ molecules, graphite, O₂ molecules, orthorhombic S₈ and solid I₂.", "No moments survive from a start with parallel spins.", "The band gap is indirect, from Γ to the zone-boundary point k = (0, 0.5, 1). The least direct gap lies at the zone-boundary point k = (0, 0.5, 1). Here k is in the reciprocal axes of the conventional cell."]}, "run_times": {"relaxation_and_ground_state": ["The learned potential PET-MAD, first guess at the structure, which DFT may not use (64 atoms): 18 s on 4 vCPUs (Intel Xeon).", "r²SCAN+rVV10 single point, 3 runs (64 atoms): from 7 s (9 k-points) to 19 s (16 k-points, spin-polarised) on 16 vCPUs (Intel Xeon), summing to 39 s.", "r²SCAN+rVV10 relaxation, 5 runs (64 atoms): from 11 s (3×3×3 k-mesh, 2 steps) to 44 s (16 k-points, 14 steps) on 16 vCPUs (Intel Xeon), summing to 2.0 min.", "r²SCAN+rVV10 single point with band energies, 2 runs (64 atoms, 3×3×3 k-mesh): 13 s (bands at 10 k-points) and 15 s (bands at 28 k-points) on 16 vCPUs (Intel Xeon).", "r²SCAN+rVV10+SOC single point with band energies, 2 runs (64 atoms, 9 k-points): 24 s (with a search for the band edges over many further k-points) and 25 s (bands at 10 k-points) on 16 vCPUs (Intel Xeon).", "Together these used 64 vCPU-minutes."]}}